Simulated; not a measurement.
{"formula": "CaZr2Pd3", "space_group": "P4/mmm", "property": "orbital make-up of the electronic states", "method": {"name": "r²SCAN, with Löwdin's projections of the states", "program": "our DFT code", "known_error": "In our tests on 61 crystals, our DFT code and VASP agreed within 0.05 eV on a centre and 1 point on a share nine times in ten, but another choice of orbitals often changes a share by 10 to 60% of itself, and typically moves a centre by 0.1 eV, or by 0.3 for an early metal's d and 0.7 for a metal's p."}, "notes": ["Our DFT code projects the states on free atoms' orbitals, made orthogonal by Löwdin's method, and our own script averages over energy, so counts and shares are approximate.", "A shell's centre is the mean energy of the middle 80% of its filled states, over all its element's atoms, and its marks are the means around their 10% and 90% points. Its count includes its share of the bonds, so a formally empty shell has one too.", "Energies are from the Fermi level, and states are counted down to −12 eV, or −17 for Zr 4d. A shell may have gaps between its marks, so its centre is a mean and needn't be a level. Weight in a distant band can pull a mark far out, and the centre too.", "Densities of states are of both spins, and are converged to about 5%, except beside narrow peaks and in dips. Those at the Fermi level are averaged over about 0.1 eV, so beside a steep edge they take in its tail.", "The rest of the states lies in shells that aren't named, such as most elements' outer s, or in no orbital, as between the atoms. Most metals' empty p shells aren't projected on, so their neighbours' counts and shares take in part of that weight.", "The empty d shell of Ca is projected on for the shares, and not for the counts.", "The d shell of Ca is wide enough to take in part of the neighbours' states, so its weight at the Fermi level can be too high."], "structure": {"cell": {"a": 3.409, "c": 10.401}, "sites": [["Ca", "1a", 0, 0, 0], ["Zr", "2g", 0, 0, 0.3391], ["Pd", "1d", 0.5, 0.5, 0.5], ["Pd", "2h", 0.5, 0.5, 0.21]], "relaxed_in": "r²SCAN", "starting_structure": "a calculated one from the Alexandria database"}, "values": {"filled_shells": {"Zr 4d": {"electrons_per_atom": 2.9, "centre_eV": -2.65, "lower_mark_eV": -4.8, "upper_mark_eV": -0.3}, "Pd 4d": {"electrons_per_atom": 9.3, "centre_eV": -3.67, "lower_mark_eV": -4.7, "upper_mark_eV": -2.4}}, "states_at_the_fermi_level_per_eV_per_atom": 0.74, "mean_states_per_eV_per_atom_in_ranges_from_the_fermi_level": {"−1.5 to 0 eV": 0.54, "−0.3 to 0 eV": 0.73, "0 to 0.3 eV": 0.96, "0 to 1.5 eV": 0.88}, "shares_at_the_fermi_level_percent": {"Zr 4d": 54, "Pd 4d": 14, "Ca 3d": 10, "the rest": 21}, "states_at_the_fermi_level_per_eV_per_atom_of_its_element": {"Ca 3d": 0.44, "Zr 4d": 1.2, "Pd 4d": 0.21}}, "ground_state": {"method": "r²SCAN", "program": "our DFT code", "energy_above_hull_meV_per_atom": 35, "magnetic_order": "none"}, "notes_on_the_results": {"notes": ["Within 1.5 eV of the Fermi level the density of states, per eV and atom and averaged over about 0.1 eV, is highest (1.07) at +0.25 eV. Within 1.5 eV of the Fermi level it is lowest (0.40) at −1.00 eV."]}, "run_times": {"this_property": ["Our DFT code, r²SCAN single point with density of states, 2 runs (6 atoms, 400 k-points, 2,527-point k-mesh for the density of states): 35 to 36 s each on 4 vCPUs (AMD EPYC).", "Of these, the runs added for the analysis of the shells (methods run: r²SCAN) used 2.3 vCPU-minutes.", "Of these, the runs added for the analysis of the Fermi level (methods run: r²SCAN) used 2.4 vCPU-minutes.", "A calculation may also rest on runs that weren't added for it."]}}